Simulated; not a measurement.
{"formula": "Ta6Fe5Ni", "space_group": "Immm", "property": "orbital make-up of the electronic states", "method": {"name": "r²SCAN, with Löwdin's projections of the states", "program": "our DFT code", "known_error": "In our tests on 61 crystals, our DFT code and VASP agreed within 0.05 eV on a centre and 1 point on a share nine times in ten, but another choice of orbitals often changes a share by 10 to 60% of itself, and typically moves a centre by 0.1 eV, or by 0.3 for an early metal's d and 0.7 for a metal's p."}, "notes": ["Our DFT code projects the states on free atoms' orbitals, made orthogonal by Löwdin's method, and our own script averages over energy, so counts and shares are approximate.", "A shell's centre is the mean energy of the middle 80% of its filled states, over all its element's atoms, and its marks are the means around their 10% and 90% points. Its count includes its share of the bonds, so a formally empty shell has one too.", "Energies are from the Fermi level, and states are counted down to −12 eV, or −17 for Ta 5d. A shell may have gaps between its marks, so its centre is a mean and needn't be a level. Weight in a distant band can pull a mark far out, and the centre too.", "Densities of states are of both spins, and are converged to about 5%, except beside narrow peaks and in dips. Those at the Fermi level are averaged over about 0.1 eV, so beside a steep edge they take in its tail.", "The rest of the states lies in shells that aren't named, such as most elements' outer s, or in no orbital, as between the atoms. Most metals' empty p shells aren't projected on, so their neighbours' counts and shares take in part of that weight.", "These states are calculated without spin–orbit coupling, which would split Ta 5d.", "The remaining notes are on the crystal's structure and ground state.", "r²SCAN puts the magnetic metals Cr, Fe and Co too low in energy beside many of their compounds, so one that has been made can seem unstable, most of all where that element is among its competing phases.", "r²SCAN can give a metal moments that are too large, or that the real one lacks, and can choose the wrong order."], "values": {"filled_shells": {"Ta 5d": {"electrons_per_atom": 4.0, "centre_eV": -2.79, "lower_mark_eV": -4.8, "upper_mark_eV": -0.7}, "Fe 3d": {"electrons_per_atom": 6.8, "centre_eV": -2.21, "lower_mark_eV": -4.0, "upper_mark_eV": -0.8}, "Ni 3d": {"electrons_per_atom": 8.7, "centre_eV": -2.62, "lower_mark_eV": -4.1, "upper_mark_eV": -0.9}}, "states_at_the_fermi_level_per_eV_per_atom": 0.64, "mean_states_per_eV_per_atom_in_ranges_from_the_fermi_level": {"−1.5 to 0 eV": 0.98, "−0.3 to 0 eV": 0.73, "0 to 0.3 eV": 0.7, "0 to 1.5 eV": 0.76}, "shares_at_the_fermi_level_percent": {"Ta 5d": 49, "Fe 3d": 27, "Ni 3d": 8, "the rest": 15}, "states_at_the_fermi_level_per_eV_per_atom_of_its_element": {"Ta 5d": 0.63, "Fe 3d": 0.42, "Ni 3d": 0.65}}, "structure": {"cell": {"a": 4.335, "b": 6.128, "c": 13.001}, "sites": [["Ta", "4g", 0, 0.2479, 0], ["Ta", "8l", 0, 0.2506, 0.3325], ["Fe", "2b", 0, 0.5, 0.5], ["Fe", "4i", 0, 0, 0.1663], ["Fe", "4j", 0.5, 0, 0.3358], ["Ni", "2c", 0.5, 0.5, 0]], "relaxed_in": "r²SCAN", "starting_structure": "a calculated one from the Alexandria database"}, "ground_state": {"method": "r²SCAN", "program": "our DFT code", "energy_above_hull_meV_per_atom": 86, "magnetic_order": "ferrimagnetic"}, "notes_on_the_results": {"notes": ["Within 1.5 eV of the Fermi level the density of states, per eV and atom and averaged over about 0.1 eV, is highest (1.29) at the lower end of that range. Within 1.5 eV of the Fermi level it is lowest (0.55) at +0.85 eV."]}, "run_times": {"this_property": ["Our DFT code, r²SCAN single point with density of states (12 atoms, 9×9×9 k-mesh, 16×16×16 k-mesh for the density of states, spin-polarised): 1.9 min on 16 vCPUs (AMD EPYC)."]}}